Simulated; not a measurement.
{"formula": "LiVO2F2", "space_group": "P2_1/m", "property": "refractive index and optical absorption", "method": {"name": "r²SCAN by independent particles, moved to HSE06's gap, without excitons, local fields, phonons or spin–orbit coupling", "program": "dft", "known_error": "In our tests on 54 crystals with direct gaps over 1.2 eV, it missed the refractive index measured below the gap by 3% on average, while Abbe numbers were about a quarter too high, and absorption near the edge was often only half the measured."}, "notes": ["The onsets share the error of HSE06's gap. In our tests on 25 oxides of early transition metals to which it gave 2 to 4 eV, HSE06 missed the measured gap, mostly an edge of absorption, by 0.4 eV on average, and was usually too wide.", "Coordinates of k are in the reciprocal axes of the conventional cell.", "The remaining notes are on the crystal's structure and ground state.", "In our tests on thirteen oxides of pentavalent V, the gap in r²SCAN was from 13% narrower than the measured one to 30% wider, and more often wider."], "caution": "The crystal's structure or ground state is in some doubt; see the notes after the results.", "values": {"refractive_index_at_long_wavelengths": 1.97, "electronic_permittivity": 3.89, "refractive_index_at_589_nm": 2.05, "refractive_index_at_589_nm_by_polarisation": {"at 14° from a": 1.74, "at 35° from c": 2.08, "along b": 2.3}, "birefringence_at_long_wavelengths": 0.454, "birefringence_at_589_nm": 0.558, "abbe_number": 16, "onset_of_direct_absorption_at_1_per_μm_eV": 3.99, "onset_above_band_gap_eV": 0.47, "onset_of_direct_absorption_at_10_per_μm_eV": 3.99, "direct_absorption_at_589_nm_per_μm": 0, "efficiency_of_an_ideal_solar_cell_0.5_μm_thick_by_direct_absorption_percent": 0.0}, "structure": {"cell": {"a": 6.152, "b": 3.461, "c": 6.604, "beta": 111.29}, "sites": [["Li", "2e", 0.1636, 0.25, 0.1982], ["V", "2e", 0.3473, 0.25, 0.7648], ["O", "2e", 0.1937, 0.25, 0.5143], ["O", "2e", 0.5998, 0.25, 0.1525], ["F", "2e", 0.1077, 0.25, 0.8839], ["F", "2e", 0.6441, 0.25, 0.7457]], "relaxed_in": "r²SCAN", "starting_structure": "a calculated one from the Materials Project"}, "ground_state": {"method": "r²SCAN", "program": "dft", "energy_above_hull_meV_per_atom": 21, "magnetic_order": "none"}, "notes_on_the_results": {"notes": ["Every transition is moved up by 1.16 eV, which makes the least direct gap 3.99 eV, as in HSE06. The band gap in HSE06 is 3.53 eV, and without phonons nothing is absorbed between the two.", "The transition across r²SCAN's least direct gap, at the zone-boundary point k = (0.5, 0, −0.5), is allowed: its Kane energy 2|p|²/m is 1.33 eV, as a mean over polarisations. That is summed over the 2 transitions within about 0.03 eV of the lowest.", "Some polarisation reaches 1 per μm at 3.99 eV, and at 4.22 eV all of them do, a spread of 0.22 eV. The first polarisation lies along b and the last at 32° from c, 90° apart.", "Up to 11 eV, the mean ε₂, smoothed by 0.1 eV, has peaks of 5.1 at 4.2 eV, 4.1 at 5.2 eV, 4.6 at 6.6 eV and 3.9 at 9.8 eV.", "The remaining notes are on the crystal's structure and ground state.", "The crystal lies 21 meV per atom above another structure of this formula, one from our own calculations in space group Pc."]}, "run_times": {"this_property": ["HSE06 single point with band energies (12 atoms, 80 k-points, bands at 8 k-points): 27 s on 16 vCPUs (Intel Xeon).", "r²SCAN single point with independent-particle optics (12 atoms, 120 k-points, 60-point k-mesh for the optics, 84 bands, k·p interpolation between the k-points): 39 s on 4 vCPUs (Intel Xeon).", "r²SCAN single point with independent-particle optics (12 atoms, 120 k-points, 1 k-point for the optics, 28 empty bands): 17 s on 4 vCPUs (Intel Xeon).", "Together these used 11 vCPU-minutes."]}}